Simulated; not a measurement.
{"formula": "BaLaCuSi3", "space_group": "Fmmm", "property": "optical response and colour of a metal", "method": {"name": "r²SCAN", "program": "dft", "known_error": "In our tests on 21 metals, its reflectance near 633 nm missed the measured one by 4 percentage points in the median, but by 19 to 28 in copper, TiN and AuAl₂, and in an earlier test by 38 in VN."}, "notes": ["The spectrum is that of independent particles, without local fields or spin–orbit coupling. The free electrons' damping isn't calculated, but taken as 0.1 eV. The transitions between bands are smeared by 0.1 eV, and their lifetimes, which would smooth peaks and dips, are left out.", "A reflectance is a flat surface's at normal incidence, and the colour is that of its mirror reflection in daylight. They and ε are means over polarisations. The film is free-standing and has that mean ε, and the sunlight is AM1.5G. The sphere is far smaller than the wavelength, and a value for a range is a mean over photon energy. The dip is the lowest clear local minimum from 390 to 750 nm, and its place is only rough.", "r²SCAN misplaces the f levels of La, so the transitions from or to them are unreliable.", "The lowest plasmon is taken as the first energy at which ε₁ rises through zero with an ε₂ under 2, or under 5 if that zero is sharp. The strongest peak of energy loss can lie far higher. Over 8 eV ε₁ often grazes zero, so the plasmon can be many eV wide, and another zero could have counted. Its energy hasn't been tested against measurement."], "values": {"unscreened_plasma_energy_of_free_electrons_eV": 2.31, "least_unscreened_plasma_energy_over_polarisations_eV": 1.79, "polarisation_of_plasmon_and_onset": "along a", "lowest_plasmon_eV": 12.34, "interband_onset_eV": null, "reflectance_percent": {"450 nm": 44, "550 nm": 42, "633 nm": 44, "650 nm": 43}, "permittivity_at_633_nm": {"ε1": 7.6, "ε2": 16}, "dip_in_reflectance": {"wavelength_nm": 540, "reflectance_percent": 42}, "interband_ε2": {"0.5 eV": 20, "0.75 eV": 16, "1 eV": 14, "1.25 eV": 14, "1.5 eV": 16, "2 eV": 16, "3 eV": 15, "5 eV": 8.5}, "colour_CIELAB": {"L*": 71, "a*": 2, "b*": -1, "C*": 3}, "sunlight_absorbed_by_an_opaque_piece_percent": 56, "daylight_through_a_10_nm_film_percent": 31, "width_of_hyperbolic_range_eV": 0.0, "absorption_of_a_small_sphere_in_water_um2_per_um3": {"400 to 700 nm": 12, "700 to 1350 nm": 5.4}, "mean_interband_ε2_from_800_to_2500_nm": 16}, "structure": {"cell": {"a": 8.297, "b": 9.47, "c": 14.236}, "sites": [["Ba", "8h", 0, 0.2467, 0], ["La", "8f", 0.25, 0.25, 0.25], ["Cu", "8i", 0, 0, 0.3328], ["Si", "8i", 0, 0, 0.1721], ["Si", "16n", 0.2476, 0, 0.4124]], "relaxed_in": "r²SCAN", "starting_structure": "a calculated one from the Open Quantum Materials Database"}, "ground_state": {"method": "r²SCAN", "program": "dft", "energy_above_hull_meV_per_atom": 54, "magnetic_order": "none"}, "notes_on_the_results": {"notes": ["The free electrons' plasma energy is 2.31 eV (2.7 along a, 1.8 along b and 2.4 along c). The plasmon is given for light polarised along a, where the crystal conducts best. That polarisation's ε₁ first rises through zero at 0.49 eV, but with an ε₂ of 26 that is too damped to count as a plasmon. The lowest zero that is sharp, or has little loss, is the plasmon at 12.34 eV.", "For light polarised along a, the ε₂ of the transitions between bands is already over 1 at 0.3 eV, the lowest energy that is looked at, so no onset is given. A clear window, in which it stays under 1 just above the plasmon, is looked for only where the plasmon lies under 5 eV.", "At 633 nm, by axis, ε is 7.5 + 20i along a, 7.4 + 7.8i along b and 8.0 + 20i along c. Depending on the polarisation, it reflects 49% along a, 32% along b and 49% along c, a contrast of 17 points.", "The absorption of a small sphere of it in water has no strong, clear peak between 0.5 and 5 eV, but rises to 57 μm² per μm³ by 5 eV. The sphere's plasmon needs ε₁ near −3.5 and a small ε₂.", "From 2.99 eV to 5.50 eV, ε₁ is negative for one polarisation and positive for another, and that is the widest of several such stretches. But to count as hyperbolic it has to be larger in size than ε₂ in both, and no such range is 0.05 eV wide. Within that stretch it comes nearest at 5.20 eV, where ε is −2.6 + 8.3i along a, 3.4 + 9.2i along b and −2.8 + 6.4i along c."]}, "run_times": {"this_property": ["r²SCAN single point with independent-particle optics (12 atoms, 243 k-points, 167 bands, k·p interpolation between the k-points): 5.8 min on 4 vCPUs (Intel Xeon)."]}}